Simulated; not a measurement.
{"material": "amorphous Mg₂P₂O₇ on Si", "family": "amorphous insulators on silicon, germanium and other cubic channels", "design": {"channel": "Si", "host": "P", "guest": "Mg", "share": 0.5, "nitrogen": 0}, "what": "one periodic stack of amorphous Mg₂P₂O₇ and Si(001), with two interfaces", "formula": "Mg24O100P24Si88", "method": "A stack is periodic, with two abrupt interfaces on Si(001), and has no native oxide, interlayer, hydrogen or fixed charge. The insulator has just enough extra anions to take the electrons of the faces' cut bonds. The insulator was melted and quenched between the faces by the learned potential PET-MAD, with every mass set to 25 u, under restraints that keep the channel whole, its back bonds free of anions, the anions apart and the film unpolarised. Then r²SCAN relaxed it for up to about eight steps at one k-point, with the channel's inner planes held, and lined up the two sides by the potentials at their atoms. The insulator's edges are medians over 6 cells of the glass alone, which PET-MAD quenched and r²SCAN relaxed. They are from PBE0 with 1/ε∞ of exact exchange, in one snapshot of PET-MAD's zero-point and 300 K vibrations. The channel's edges are HSE06's at r²SCAN's lattice, with the valence edge raised as spin–orbit coupling raises r²SCAN's. The code is our DFT code, but for the channel's lattice and spin–orbit shift and the glass's ε∞, which are VASP's.", "check_against_measurements": {"summary": "This method failed its check, against internal photoemission from one group on 12 channels and photoemission from seven groups on silicon. Between channels, a change in the insulator's conduction edge over the channel's valence edge was 0.68 eV off (root mean square), where 0.5 was allowed and predicting no change gives 0.70. A change of insulator was 0.69 eV off for electrons, against 0.64, and 0.87 for holes, against 0.92. Without silica, both were about twice as far off as predicting no change. Against internal photoemission, the conduction edges of insulators other than silica lay 0.5 eV too low on silicon, on average, and 0.5 eV too high on germanium. Barriers for holes were 0.7 eV too high on average, and Al₂O₃'s and HfO₂'s on silicon 0.9 to 2.3 eV too high. Nine of the alloy channels weren't compared, SiGe among them. The channel's gap, which the barrier for electrons subtracts, is unchecked, as are the density, the permittivity and the bonds.", "properties": {}}, "caveats": ["The potential feels no long-range field, and it sets where the ions near the interface end up, and so the interface's dipole. Melting eight pairs again in r²SCAN moved their mean barriers by up to 0.7 eV, and the standard errors leave that out.", "A stack has a gap if r²SCAN gives it over 0.3 eV at its one k-point. The others are averaged in, and the mean is unsound if they are the majority.", "By our own rule, a cell is partly crystallised if its cations' strongest Bragg peak is over half a perfect crystal's. Glassy ones have 0.15 to 0.4 of it, and some lie between.", "The hybrid's gaps of these glasses can miss those of real films by about 2 eV either way. Silica's is 9.9 eV against a measured 8.9 (Afanas'ev and Stesmans, 2000)."], "against_photoemission": "This very pair wasn't compared. In the check's MgO on Si, the insulator's conduction edge over the channel's valence edge is 0.80 eV below one group's measured value, and the barrier for holes is 0.31 eV above what follows from that group's gap of the insulator. This design may miss by another amount.", "this_stack": {"electron_barrier_ev": null, "hole_barrier_ev": null, "r2scan_gap_at_one_k_point_ev": 0.174}, "mean_of_all_stacks": {"electron_barrier_ev": null, "hole_barrier_ev": null, "percent_with_a_gap": 30.0}, "partly_crystallised": false, "strongest_bragg_peak_of_the_cations": 0.167, "mean_atom_of_the_channel_faces": {"bonds_to_insulator_anions": 2.062, "bonds_to_insulator_cations": 0.0, "bonds_along_the_face": 0.0, "share_with_under_four_bonds": 0.0}, "largest_force_left_ev_angstrom": 0.188, "quench_ps": 14.4, "structure_from_learned_potential": {"lattice_angstrom": [[10.88, 0.0, 0.0], [0.0, 10.88, 0.0], [0.0, 0.0, 33.993]], "sites_fractional": [["Si", 0.0177, 0.0193, 0.4079], ["Si", 0.2253, 0.2309, 0.4052], ["Si", 0.965, 0.466, 0.4023], ["Si", 0.2737, 0.7621, 0.401], ["Si", 0.4635, 0.9818, 0.3967], ["Si", 0.8025, 0.2367, 0.4224], ["Si", 0.5345, 0.5172, 0.403], ["Si", 0.7395, 0.7249, 0.3991], ["Si", 0.1182, 0.3684, 0.3628], ["Si", 0.3615, 0.1286, 0.3593], ["Si", 0.1232, 0.8746, 0.364], ["Si", 0.3822, 0.6178, 0.3611], ["Si", 0.6129, 0.3897, 0.354], ["Si", 0.8779, 0.1264, 0.3648], ["Si", 0.6274, 0.878, 0.3633], ["Si", 0.8793, 0.6194, 0.3597], ["Si", 0.9967, 0.2483, 0.3211], ["Si", 0.2434, 0.997, 0.3202], ["Si", 0.0024, 0.7513, 0.3216], ["Si", 0.2473, 0.4972, 0.3224], ["Si", 0.4962, 0.2469, 0.3202], ["Si", 0.7507, 0.0035, 0.323], ["Si", 0.5024, 0.7505, 0.3212], ["Si", 0.7533, 0.5012, 0.3184], ["Si", 0.125, 0.125, 0.28], ["Si", 0.375, 0.375, 0.28], ["Si", 0.125, 0.625, 0.28], ["Si", 0.375, 0.875, 0.28], ["Si", 0.625, 0.125, 0.28], ["Si", 0.875, 0.375, 0.28], ["Si", 0.625, 0.625, 0.28], ["Si", 0.875, 0.875, 0.28], ["Si", 0.0, 0.0, 0.24], ["Si", 0.25, 0.25, 0.24], ["Si", 0.0, 0.5, 0.24], ["Si", 0.25, 0.75, 0.24], ["Si", 0.5, 0.0, 0.24], ["Si", 0.75, 0.25, 0.24], ["Si", 0.5, 0.5, 0.24], ["Si", 0.75, 0.75, 0.24], ["Si", 0.125, 0.375, 0.2], ["Si", 0.375, 0.125, 0.2], ["Si", 0.125, 0.875, 0.2], ["Si", 0.375, 0.625, 0.2], ["Si", 0.625, 0.375, 0.2], ["Si", 0.875, 0.125, 0.2], ["Si", 0.625, 0.875, 0.2], ["Si", 0.875, 0.625, 0.2], ["Si", 0.0, 0.25, 0.16], ["Si", 0.25, 0.0, 0.16], ["Si", 0.0, 0.75, 0.16], ["Si", 0.25, 0.5, 0.16], ["Si", 0.5, 0.25, 0.16], ["Si", 0.75, 0.0, 0.16], ["Si", 0.5, 0.75, 0.16], ["Si", 0.75, 0.5, 0.16], ["Si", 0.125, 0.125, 0.12], ["Si", 0.375, 0.375, 0.12], ["Si", 0.125, 0.625, 0.12], ["Si", 0.375, 0.875, 0.12], ["Si", 0.625, 0.125, 0.12], ["Si", 0.875, 0.375, 0.12], ["Si", 0.625, 0.625, 0.12], ["Si", 0.875, 0.875, 0.12], ["Si", 0.9997, 0.9985, 0.0808], ["Si", 0.2512, 0.2504, 0.0792], ["Si", 0.001, 0.5005, 0.079], ["Si", 0.2498, 0.749, 0.0826], ["Si", 0.5004, 0.9995, 0.0792], ["Si", 0.7425, 0.2577, 0.0807], ["Si", 0.5028, 0.4992, 0.0786], ["Si", 0.7521, 0.7473, 0.0775], ["Si", 0.1328, 0.3789, 0.0388], ["Si", 0.3735, 0.1255, 0.0383], ["Si", 0.1203, 0.8636, 0.043], ["Si", 0.3779, 0.6331, 0.0429], ["Si", 0.6294, 0.3832, 0.035], ["Si", 0.8675, 0.1258, 0.0454], ["Si", 0.6256, 0.8749, 0.0385], ["Si", 0.8796, 0.6222, 0.0362], ["Si", 0.9797, 0.261, 0.0074], ["Si", 0.2645, 0.9663, 0.0057], ["Si", 0.0261, 0.7274, 0.9958], ["Si", 0.2449, 0.5299, 0.0008], ["Si", 0.5232, 0.2289, 0.9993], ["Si", 0.7335, 0.0242, 0.0016], ["Si", 0.4785, 0.7701, 0.999], ["Si", 0.7873, 0.4766, 0.9918], ["O", 0.1783, 0.5187, 0.8472], ["P", 0.5888, 0.4274, 0.8597], ["O", 0.6366, 0.5661, 0.6277], ["P", 0.1304, 0.3697, 0.6978], ["O", 0.5225, 0.8645, 0.7198], ["O", 0.4777, 0.0553, 0.4399], ["O", 0.1765, 0.9939, 0.9664], ["O", 0.5336, 0.36, 0.8248], ["O", 0.8469, 0.2939, 0.6019], ["O", 0.5946, 0.9067, 0.559], ["O", 0.3264, 0.4858, 0.9631], ["Mg", 0.4262, 0.5982, 0.926], ["P", 0.5693, 0.9757, 0.6949], ["O", 0.5409, 0.3204, 0.5861], ["O", 0.4076, 0.1353, 0.8006], ["O", 0.6101, 0.3235, 0.8944], ["O", 0.2463, 0.085, 0.8451], ["O", 0.2807, 0.7391, 0.5312], ["O", 0.9815, 0.7844, 0.9559], ["O", 0.6879, 0.9276, 0.6736], ["Mg", 0.4029, 0.3642, 0.4747], ["P", 0.8162, 0.9474, 0.6498], ["P", 0.6916, 0.9889, 0.5773], ["P", 0.3184, 0.7134, 0.5771], ["O", 0.5286, 0.1095, 0.9024], ["O", 0.9791, 0.7191, 0.4912], ["O", 0.174, 0.4514, 0.6661], ["O", 0.7175, 0.7687, 0.7453], ["P", 0.771, 0.8151, 0.8576], ["Mg", 0.9104, 0.9162, 0.9274], ["O", 0.8329, 0.7057, 0.8747], ["O", 0.0277, 0.429, 0.599], ["Mg", 0.8742, 0.4187, 0.4806], ["O", 0.0118, 0.4926, 0.4469], ["O", 0.3969, 0.4642, 0.6255], ["O", 0.2251, 0.7014, 0.4398], ["P", 0.9218, 0.9328, 0.7949], ["P", 0.5873, 0.7366, 0.7346], ["P", 0.3553, 0.3688, 0.7411], ["P", 0.092, 0.4217, 0.8696], ["O", 0.8937, 0.1766, 0.8426], ["O", 0.4649, 0.2823, 0.7386], ["O", 0.3852, 0.294, 0.8877], ["O", 0.439, 0.9447, 0.8407], ["O", 0.0278, 0.1696, 0.9714], ["O", 0.4343, 0.6323, 0.5608], ["O", 0.9775, 0.6303, 0.7161], ["P", 0.5789, 0.1311, 0.4611], ["P", 0.393, 0.6516, 0.5147], ["Mg", 0.4742, 0.1915, 0.6871], ["P", 0.4666, 0.3432, 0.6226], ["O", 0.1546, 0.6486, 0.7643], ["P", 0.2323, 0.6552, 0.856], ["O", 0.8285, 0.842, 0.8146], ["O", 0.1305, 0.3004, 0.8494], ["O", 0.7618, 0.5205, 0.9483], ["O", 0.3643, 0.8225, 0.5991], ["Mg", 0.2708, 0.3514, 0.9313], ["O", 0.3364, 0.6641, 0.8243], ["O", 0.286, 0.6598, 0.8963], ["Mg", 0.9798, 0.2118, 0.6382], ["P", 0.9093, 0.4013, 0.5788], ["O", 0.1206, 0.4256, 0.9125], ["O", 0.7882, 0.9327, 0.8814], ["O", 0.8488, 0.2257, 0.4676], ["O", 0.8012, 0.9825, 0.9636], ["O", 0.2814, 0.933, 0.7889], ["O", 0.219, 0.1862, 0.9315], ["O", 0.6191, 0.0771, 0.6042], ["O", 0.5128, 0.5271, 0.8784], ["O", 0.9073, 0.3756, 0.5356], ["O", 0.5937, 0.0857, 0.7205], ["Mg", 0.6015, 0.9967, 0.8656], ["O", 0.7724, 0.274, 0.7879], ["Mg", 0.1086, 0.6245, 0.4698], ["O", 0.7754, 0.8095, 0.5083], ["O", 0.6329, 0.8066, 0.8498], ["O", 0.6294, 0.6308, 0.4102], ["O", 0.253, 0.3135, 0.5769], ["O", 0.659, 0.0294, 0.4801], ["Mg", 0.5634, 0.2189, 0.7857], ["O", 0.8193, 0.5188, 0.5852], ["O", 0.3135, 0.3949, 0.7831], ["O", 0.0251, 0.9662, 0.8221], ["Mg", 0.0681, 0.1163, 0.8553], ["O", 0.4867, 0.7269, 0.4936], ["O", 0.6713, 0.1083, 0.8238], ["O", 0.342, 0.5337, 0.4991], ["O", 0.6529, 0.1957, 0.4268], ["O", 0.0415, 0.048, 0.9101], ["O", 0.5103, 0.4498, 0.4425], ["O", 0.7721, 0.0687, 0.5509], ["O", 0.4742, 0.2711, 0.9532], ["Mg", 0.8769, 0.7724, 0.7181], ["O", 0.1337, 0.7466, 0.8461], ["O", 0.7208, 0.4697, 0.8515], ["P", 0.2603, 0.194, 0.599], ["Mg", 0.5074, 0.5225, 0.6707], ["P", 0.4984, 0.2409, 0.9086], ["Mg", 0.4784, 0.7754, 0.8225], ["P", 0.0407, 0.572, 0.7505], ["O", 0.097, 0.4426, 0.7368], ["O", 0.7771, 0.9069, 0.6061], ["O", 0.5026, 0.7029, 0.7695], ["O", 0.135, 0.6247, 0.9883], ["O", 0.8354, 0.3838, 0.4139], ["O", 0.4707, 0.0106, 0.665], ["O", 0.8488, 0.0508, 0.7814], ["O", 0.9459, 0.9863, 0.4469], ["P", 0.7026, 0.6038, 0.5912], ["Mg", 0.6074, 0.8575, 0.5026], ["O", 0.5165, 0.7021, 0.9599], ["O", 0.2807, 0.2918, 0.4431], ["O", 0.2228, 0.6379, 0.5967], ["O", 0.9744, 0.8648, 0.7599], ["O", 0.3232, 0.0861, 0.5802], ["P", 0.1185, 0.1022, 0.9436], ["Mg", 0.2043, 0.464, 0.6087], ["O", 0.3727, 0.8763, 0.9899], ["O", 0.9564, 0.452, 0.8629], ["O", 0.524, 0.2215, 0.4893], ["O", 0.3824, 0.4933, 0.722], ["O", 0.7927, 0.5812, 0.4889], ["O", 0.5454, 0.3371, 0.6609], ["Mg", 0.8562, 0.4249, 0.8139], ["Mg", 0.1416, 0.8201, 0.7933], ["P", 0.8422, 0.711, 0.4839], ["O", 0.8587, 0.0773, 0.6503], ["O", 0.6266, 0.1265, 0.9904], ["Mg", 0.4464, 0.98, 0.6028], ["O", 0.885, 0.3607, 0.9887], ["Mg", 0.3124, 0.2721, 0.8319], ["O", 0.1261, 0.122, 0.4161], ["Mg", 0.8425, 0.0486, 0.488], ["P", 0.7981, 0.1573, 0.8116], ["P", 0.3403, 0.0213, 0.8182], ["O", 0.8131, 0.7567, 0.4397], ["Mg", 0.826, 0.5417, 0.8969], ["O", 0.896, 0.8506, 0.667], ["Mg", 0.3341, 0.5933, 0.7707], ["O", 0.9557, 0.5384, 0.784], ["O", 0.5767, 0.6478, 0.7016], ["O", 0.1458, 0.1632, 0.6221], ["Mg", 0.6926, 0.2287, 0.5802], ["O", 0.3715, 0.2329, 0.6336], ["O", 0.0325, 0.2775, 0.6897], ["O", 0.3756, 0.8696, 0.4109], ["O", 0.2517, 0.2977, 0.7162]]}, "structure_after_r2scan": {"lattice_angstrom": [[10.88, 0.0, 0.0], [0.0, 10.88, 0.0], [0.0, 0.0, 33.993]], "sites_fractional": [["Si", 0.0224, 0.0183, 0.4058], ["Si", 0.2271, 0.2311, 0.4049], ["Si", 0.9632, 0.4664, 0.4014], ["Si", 0.2771, 0.7603, 0.4004], ["Si", 0.4645, 0.9805, 0.3964], ["Si", 0.8051, 0.2371, 0.4195], ["Si", 0.5349, 0.5133, 0.4009], ["Si", 0.7349, 0.7263, 0.3994], ["Si", 0.1193, 0.3697, 0.3635], ["Si", 0.3634, 0.1291, 0.3599], ["Si", 0.1261, 0.8725, 0.3633], ["Si", 0.3829, 0.617, 0.36], ["Si", 0.6167, 0.386, 0.3531], ["Si", 0.8804, 0.1258, 0.3634], ["Si", 0.6277, 0.8792, 0.3634], ["Si", 0.8789, 0.6238, 0.3608], ["Si", 0.9992, 0.2502, 0.3209], ["Si", 0.2452, 0.9977, 0.3202], ["Si", 0.0027, 0.7513, 0.3212], ["Si", 0.247, 0.497, 0.322], ["Si", 0.4962, 0.2455, 0.3198], ["Si", 0.7508, 0.003, 0.3225], ["Si", 0.5032, 0.7509, 0.321], ["Si", 0.7553, 0.503, 0.3187], ["Si", 0.125, 0.125, 0.28], ["Si", 0.375, 0.375, 0.28], ["Si", 0.125, 0.625, 0.28], ["Si", 0.375, 0.875, 0.28], ["Si", 0.625, 0.125, 0.28], ["Si", 0.875, 0.375, 0.28], ["Si", 0.625, 0.625, 0.28], ["Si", 0.875, 0.875, 0.28], ["Si", 0.0, 0.0, 0.24], ["Si", 0.25, 0.25, 0.24], ["Si", 0.0, 0.5, 0.24], ["Si", 0.25, 0.75, 0.24], ["Si", 0.5, 0.0, 0.24], ["Si", 0.75, 0.25, 0.24], ["Si", 0.5, 0.5, 0.24], ["Si", 0.75, 0.75, 0.24], ["Si", 0.125, 0.375, 0.2], ["Si", 0.375, 0.125, 0.2], ["Si", 0.125, 0.875, 0.2], ["Si", 0.375, 0.625, 0.2], ["Si", 0.625, 0.375, 0.2], ["Si", 0.875, 0.125, 0.2], ["Si", 0.625, 0.875, 0.2], ["Si", 0.875, 0.625, 0.2], ["Si", 0.0, 0.25, 0.16], ["Si", 0.25, 0.0, 0.16], ["Si", 0.0, 0.75, 0.16], ["Si", 0.25, 0.5, 0.16], ["Si", 0.5, 0.25, 0.16], ["Si", 0.75, 0.0, 0.16], ["Si", 0.5, 0.75, 0.16], ["Si", 0.75, 0.5, 0.16], ["Si", 0.125, 0.125, 0.12], ["Si", 0.375, 0.375, 0.12], ["Si", 0.125, 0.625, 0.12], ["Si", 0.375, 0.875, 0.12], ["Si", 0.625, 0.125, 0.12], ["Si", 0.875, 0.375, 0.12], ["Si", 0.625, 0.625, 0.12], ["Si", 0.875, 0.875, 0.12], ["Si", 0.0002, 0.9978, 0.0804], ["Si", 0.2507, 0.2505, 0.0794], ["Si", 0.0016, 0.4998, 0.0786], ["Si", 0.2498, 0.7487, 0.0826], ["Si", 0.5014, 0.9987, 0.0793], ["Si", 0.7454, 0.255, 0.08], ["Si", 0.5029, 0.4997, 0.0785], ["Si", 0.7523, 0.7474, 0.0773], ["Si", 0.134, 0.3779, 0.038], ["Si", 0.3719, 0.1239, 0.0387], ["Si", 0.1191, 0.8614, 0.0424], ["Si", 0.3794, 0.6348, 0.0425], ["Si", 0.6297, 0.3825, 0.0348], ["Si", 0.8705, 0.1238, 0.0433], ["Si", 0.6267, 0.8762, 0.0378], ["Si", 0.8796, 0.6214, 0.0357], ["Si", 0.9807, 0.2628, 0.006], ["Si", 0.2639, 0.9652, 0.0062], ["Si", 0.0277, 0.7232, 0.9954], ["Si", 0.2471, 0.5305, 0.0012], ["Si", 0.5248, 0.225, 0.0012], ["Si", 0.7343, 0.0234, 1.0], ["Si", 0.4781, 0.774, 0.999], ["Si", 0.7861, 0.4759, 0.9924], ["O", 0.1925, 0.5184, 0.8474], ["P", 0.5998, 0.4202, 0.8635], ["O", 0.6574, 0.6042, 0.6328], ["P", 0.1559, 0.3677, 0.6947], ["O", 0.5662, 0.9043, 0.7253], ["O", 0.4837, 0.0527, 0.4399], ["O", 0.1697, 0.9975, 0.9681], ["O", 0.5397, 0.3606, 0.8275], ["O", 0.9055, 0.2831, 0.6055], ["O", 0.6102, 0.9292, 0.5593], ["O", 0.3322, 0.4844, 0.9641], ["Mg", 0.4373, 0.5929, 0.9291], ["P", 0.6054, 0.9929, 0.691], ["O", 0.5848, 0.3421, 0.5851], ["O", 0.4188, 0.1373, 0.7987], ["O", 0.6163, 0.3121, 0.8964], ["O", 0.2533, 0.0855, 0.8417], ["O", 0.2965, 0.7407, 0.5302], ["O", 0.9798, 0.7756, 0.9546], ["O", 0.7148, 0.9248, 0.6701], ["Mg", 0.4073, 0.3614, 0.4741], ["P", 0.843, 0.9299, 0.6457], ["P", 0.7184, 0.0038, 0.5751], ["P", 0.3379, 0.7221, 0.576], ["O", 0.5305, 0.1016, 0.904], ["O", 0.9756, 0.7232, 0.4888], ["O", 0.1855, 0.4411, 0.6592], ["O", 0.7107, 0.7272, 0.7333], ["P", 0.7798, 0.8081, 0.8542], ["Mg", 0.9142, 0.9135, 0.9283], ["O", 0.8375, 0.6926, 0.8679], ["O", 0.0494, 0.4524, 0.5787], ["Mg", 0.8672, 0.4164, 0.4806], ["O", 0.0065, 0.4894, 0.447], ["O", 0.4226, 0.4771, 0.6208], ["O", 0.2301, 0.6977, 0.4395], ["P", 0.9223, 0.9287, 0.7892], ["P", 0.5759, 0.7542, 0.7287], ["P", 0.3797, 0.3719, 0.7396], ["P", 0.1068, 0.4204, 0.8702], ["O", 0.9076, 0.1762, 0.8399], ["O", 0.4904, 0.2863, 0.7379], ["O", 0.3914, 0.2881, 0.888], ["O", 0.4495, 0.9486, 0.8398], ["O", 0.0281, 0.1808, 0.9668], ["O", 0.4569, 0.6462, 0.5599], ["O", 0.9837, 0.6185, 0.7171], ["P", 0.5849, 0.1305, 0.46], ["P", 0.4105, 0.6549, 0.5138], ["Mg", 0.5131, 0.2122, 0.6837], ["P", 0.5031, 0.363, 0.62], ["O", 0.161, 0.6503, 0.7646], ["P", 0.2475, 0.6537, 0.8567], ["O", 0.8325, 0.8365, 0.81], ["O", 0.1402, 0.3016, 0.8478], ["O", 0.7601, 0.5209, 0.9485], ["O", 0.3784, 0.8353, 0.5966], ["Mg", 0.2817, 0.3407, 0.9357], ["O", 0.3479, 0.6634, 0.8234], ["O", 0.305, 0.6592, 0.8961], ["Mg", 0.019, 0.1881, 0.6412], ["P", 0.9238, 0.4001, 0.5803], ["O", 0.1397, 0.4208, 0.9126], ["O", 0.8049, 0.9226, 0.8785], ["O", 0.854, 0.2286, 0.4651], ["O", 0.7946, 0.9825, 0.9601], ["O", 0.2957, 0.9321, 0.7872], ["O", 0.2215, 0.1783, 0.9275], ["O", 0.6635, 0.1002, 0.6026], ["O", 0.5281, 0.5223, 0.8821], ["O", 0.8557, 0.3702, 0.5418], ["O", 0.643, 0.1122, 0.7092], ["Mg", 0.612, 0.9914, 0.8687], ["O", 0.7734, 0.2708, 0.7885], ["Mg", 0.0999, 0.6287, 0.4655], ["O", 0.7758, 0.8048, 0.5123], ["O", 0.6409, 0.807, 0.8474], ["O", 0.6275, 0.6282, 0.4088], ["O", 0.2793, 0.3184, 0.5749], ["O", 0.6681, 0.0313, 0.4791], ["Mg", 0.5759, 0.228, 0.7893], ["O", 0.8332, 0.4968, 0.6033], ["O", 0.3301, 0.3946, 0.7807], ["O", 0.0327, 0.958, 0.8144], ["Mg", 0.0772, 0.1108, 0.8548], ["O", 0.4986, 0.7325, 0.4913], ["O", 0.6805, 0.1046, 0.8264], ["O", 0.3655, 0.5324, 0.5011], ["O", 0.657, 0.1938, 0.4252], ["O", 0.0435, 0.0426, 0.909], ["O", 0.5107, 0.4448, 0.4402], ["O", 0.8015, 0.0716, 0.5463], ["O", 0.4709, 0.2661, 0.9541], ["Mg", 0.8765, 0.7538, 0.7131], ["O", 0.1491, 0.7464, 0.8475], ["O", 0.7335, 0.4549, 0.8544], ["P", 0.2979, 0.2025, 0.5982], ["Mg", 0.5113, 0.5479, 0.6686], ["P", 0.5009, 0.2331, 0.9103], ["Mg", 0.4847, 0.7804, 0.8212], ["P", 0.0554, 0.5637, 0.7502], ["O", 0.1316, 0.4501, 0.732], ["O", 0.7991, 0.9098, 0.6015], ["O", 0.4991, 0.7228, 0.7655], ["O", 0.1379, 0.6225, 0.9862], ["O", 0.8327, 0.3848, 0.411], ["O", 0.5019, 0.0151, 0.6619], ["O", 0.8485, 0.0504, 0.7802], ["O", 0.9509, 0.9819, 0.4448], ["P", 0.7324, 0.6021, 0.5962], ["Mg", 0.6146, 0.8659, 0.5025], ["O", 0.5217, 0.7095, 0.9596], ["O", 0.2808, 0.2893, 0.4438], ["O", 0.2458, 0.6449, 0.5966], ["O", 0.9582, 0.8688, 0.7511], ["O", 0.3588, 0.0964, 0.578], ["P", 0.1182, 0.1021, 0.9425], ["Mg", 0.2211, 0.4694, 0.6025], ["O", 0.3705, 0.8777, 0.9879], ["O", 0.9712, 0.4539, 0.8647], ["O", 0.5319, 0.2216, 0.4883], ["O", 0.4069, 0.4984, 0.7215], ["O", 0.7936, 0.5797, 0.4908], ["O", 0.5737, 0.3658, 0.6598], ["Mg", 0.8711, 0.4143, 0.8171], ["Mg", 0.156, 0.8212, 0.7959], ["P", 0.8376, 0.7114, 0.485], ["O", 0.9056, 0.0502, 0.65], ["O", 0.6274, 0.1259, 0.9885], ["Mg", 0.4743, 0.9841, 0.601], ["O", 0.8856, 0.3615, 0.9871], ["Mg", 0.3233, 0.2739, 0.8325], ["O", 0.1288, 0.1205, 0.4152], ["Mg", 0.8524, 0.0521, 0.4853], ["P", 0.804, 0.1541, 0.8118], ["P", 0.3521, 0.0232, 0.8164], ["O", 0.7948, 0.7602, 0.4426], ["Mg", 0.8366, 0.5406, 0.899], ["O", 0.9051, 0.8164, 0.6597], ["Mg", 0.3426, 0.5961, 0.7697], ["O", 0.9785, 0.5104, 0.7827], ["O", 0.5166, 0.7068, 0.6921], ["O", 0.1896, 0.1688, 0.6238], ["Mg", 0.7367, 0.2466, 0.5722], ["O", 0.4139, 0.2461, 0.6301], ["O", 0.0605, 0.2702, 0.691], ["O", 0.376, 0.8695, 0.4111], ["O", 0.2826, 0.3033, 0.7114]]}, "definitions": "The barrier for holes is the channel's valence edge less the insulator's, and that for electrons is the insulator's conduction edge less the channel's. By our own rule, the glass's valence edge passes over one filled level for every 20 anions, which in oxides usually puts it 0.2 to 0.7 eV under the highest, and with nitrogen can put it further. Its conduction edge passes over up to as many empty levels that are spread over fewer than ten atoms.", "notes_on_the_results": {"why_null": "Most of this design's stacks have no gap, so charge can cross their interfaces and pin the line-up. The mean barriers are left null, as are those of each stack with no gap."}, "run_times": ["r²SCAN and HSE06 on the channel's crystal in our DFT code (8 atoms): 26 s on 16 vCPUs (Intel Xeon).", "melt, quench and vibrations of the glass with PET-MAD, 6 runs (121 atoms): 3,923 to 8,839 s each on 4 vCPUs (AMD EPYC).", "r²SCAN relaxation of the glass in our DFT code, 6 runs (121 atoms): 111 to 966 s each on 16 vCPUs (AMD EPYC, Intel Xeon).", "levels of the glass in our DFT code, once with HSE06 and twice with dielectric-dependent PBE0, 6 runs (121 atoms): 343 to 695 s each on 16 vCPUs (AMD EPYC, Intel Xeon).", "melt and quench of the insulator on the channel with PET-MAD, 10 runs (236 atoms): 563 to 3,127 s each on 16 vCPUs (AMD EPYC, Intel Xeon).", "r²SCAN relaxation of the stack in our DFT code, 10 runs (236 atoms): 130 to 416 s each on 16 vCPUs (AMD EPYC, Intel Xeon)."]}